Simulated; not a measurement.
{"formula": "Bi6Cu3S10I", "space_group": "Pnma", "property": "relaxed structure and ground state", "method": {"name": "r²SCAN", "program": "dft", "spin_orbit_shift_from": {"band gap": "r²SCAN+SOC", "formation energy": "r²SCAN+SOC"}, "in_general": "The crystal is relaxed with density functional theory in a plane-wave PAW code, using r²SCAN, a meta-GGA functional, with spin. DFT starts from a learned potential's guess (PET-MAD or PET-OMat) where that lies near the starting structure, and from the starting structure too where the guess goes far. A few collinear magnetic orders are tried wherever a moment survives, and the relaxation keeps the starting symmetry unless such an order lowers it. All this is at 0 K, for perfectly ordered crystals, without zero-point energy, spin–orbit coupling, a Hubbard U or long-range dispersion forces."}, "caution": "Some of these results are doubtful; see the notes after them.", "structure": {"cell": {"a": 17.615, "b": 4.001, "c": 27.487}, "sites": [["Bi", "4c", 0.0132, 0.25, 0.1483], ["Bi", "4c", 0.1341, 0.25, 0.7413], ["Bi", "4c", 0.2427, 0.25, 0.3441], ["Bi", "4c", 0.339, 0.25, 0.0744], ["Bi", "4c", 0.4013, 0.25, 0.507], ["Bi", "4c", 0.4547, 0.25, 0.9374], ["Cu", "4c", 0.0528, 0.25, 0.3124], ["Cu", "4c", 0.3178, 0.25, 0.6146], ["Cu", "4c", 0.3394, 0.25, 0.7505], ["S", "4c", 0.0311, 0.25, 0.9473], ["S", "4c", 0.0817, 0.25, 0.5121], ["S", "4c", 0.1341, 0.25, 0.0783], ["S", "4c", 0.1468, 0.25, 0.8365], ["S", "4c", 0.1955, 0.25, 0.6344], ["S", "4c", 0.2401, 0.25, 0.249], ["S", "4c", 0.3788, 0.25, 0.83], ["S", "4c", 0.4, 0.25, 0.6792], ["S", "4c", 0.4716, 0.25, 0.2516], ["S", "4c", 0.4775, 0.25, 0.1154], ["I", "4c", 0.2514, 0.25, 0.9545]], "relaxed_in": "r²SCAN", "starting_structure": "a measured one from the Crystallography Open Database", "before_relaxation": {"space_group": "Pnma", "cell": {"a": 17.476, "b": 4.008, "c": 27.391}, "sites": [["Bi", "4c", 0.0088, 0.25, 0.1457], ["Bi", "4c", 0.136, 0.25, 0.7421], ["Bi", "4c", 0.2433, 0.25, 0.345], ["Bi", "4c", 0.336, 0.25, 0.0738], ["Bi", "4c", 0.3998, 0.25, 0.5067], ["Bi", "4c", 0.4566, 0.25, 0.9375], ["Cu", "4c", 0.0509, 0.25, 0.3115], ["Cu", "4c", 0.3174, 0.25, 0.6191], ["Cu", "4c", 0.3503, 0.25, 0.7523], ["S", "4c", 0.0297, 0.25, 0.9464], ["S", "4c", 0.0836, 0.25, 0.5116], ["S", "4c", 0.1372, 0.25, 0.0764], ["S", "4c", 0.1425, 0.25, 0.8371], ["S", "4c", 0.1929, 0.25, 0.635], ["S", "4c", 0.24, 0.25, 0.2498], ["S", "4c", 0.3757, 0.25, 0.834], ["S", "4c", 0.4068, 0.25, 0.679], ["S", "4c", 0.4705, 0.25, 0.2522], ["S", "4c", 0.4746, 0.25, 0.1147], ["I", "4c", 0.2506, 0.25, 0.9546]]}}, "values": {"volume_Å3_per_atom": 24.22, "density_g_per_cm3": 6.49, "formation_energy_eV_per_atom": -0.387, "cohesive_energy_eV_per_atom": 3.2, "band_gap_eV": 0.77, "least_direct_gap_eV": 0.77, "formation_energy_with_spin_orbit_eV_per_atom": -0.302, "band_gap_with_spin_orbit_eV": 0.51, "magnetic_order": "none"}, "measured": ["Measured at an unlisted temperature: a = 17.476 Å, b = 4.008 Å and c = 27.391 Å (Liang et al., Journal of Solid State Chemistry, 2015; COD 1561613). The relaxed volume is 1.0% larger. In the measured cell, the relaxed fractional coordinates put every atom within 0.20 Å of its measured place."], "notes_on_the_results": {"notes": ["Relaxed Bi₆Cu₃S₁₀I: space group Pnma, 80 atoms in the primitive cell, 24.22 Å³ per atom, 6.49 g/cm³", "Neighbours: Bi1 has 8 S (4 at 2.66 to 2.87 and 4 at 3.39 to 3.48 Å). Bi2 has 6 S at 2.63 to 3.13 Å [BiS₆ octahedron, uneven bonds, angles 79 to 109°]. Bi3 has 5 S (1 at 2.61, 2 at 2.80 and 2 at 2.96 Å), 3 Cu (1 at 3.46 and 2 at 3.56 Å) and 2 I at 3.64 Å. Bi4 has 5 S (2 at 2.66, 1 at 2.69 and 2 at 2.98 Å), 2 Cu at 3.58 Å and 1 I at 3.64 Å [1 more S at 3.61 Å]. Bi5 has 5 S (1 at 2.61, 2 at 2.85 and 2 at 2.87 Å), 1 Cu at 3.30 Å and 2 I at 3.65 Å. Bi6 has 6 S at 2.63 to 3.24 Å and 1 I at 3.61 Å. Cu1 and Cu3 have 4 S at 2.23 to 2.44 Å [CuS₄, with angles of 96 to 134°]. Cu2 has 4 S (1 at 2.22, 1 at 2.29 and 2 at 2.39 Å) and 1 Bi at 3.30 Å [CuS₄, with angles of 96, 114, 115 and 117°]. S1 has 5 Bi (1 at 2.61, 2 at 2.85 and 2 at 3.39 Å). S2 has 5 Bi (1 at 2.63, 2 at 2.94 and 2 at 2.98 Å). S3 has 2 Cu at 2.39 Å (114° apart) and 3 Bi at 2.87 Å. S4 has 3 Bi (1 at 2.63 and 2 at 2.80 Å). S5 has 1 Cu at 2.22 Å and 3 Bi (2 at 2.66 and 1 at 3.13 Å). S6 has 2 Cu at 2.44 Å and 3 Bi (1 at 2.61 and 2 at 2.99 Å). S7 has 3 Cu (1 at 2.29 and 2 at 2.38 Å) and 3 Bi (2 at 2.96 and 1 at 3.24 Å). S8 has 2 Cu at 2.23 and 2.29 Å (112° apart) and 2 Bi at 2.66 Å. S9 and S10 have 1 Cu at 2.27 to 2.39 Å and 3 Bi at 2.69 to 2.85 Å. I has 6 Bi (1 at 3.61, 3 at 3.64 and 2 at 3.65 Å). The shortest Cu–Cu distance is 3.24 Å.", "Formation energy: −0.387 eV per atom, from rhombohedral Bi (space group R-3m), fcc Cu (space group Fm-3m), orthorhombic S₈ (space group Fddd) and solid I₂ (space group Cmce).", "Magnetism: no moments survive from a start with parallel spins.", "Band gap (r²SCAN): 0.77 eV, direct, at Γ.", "Band gap in r²SCAN, with spin–orbit coupling: 0.51 eV, against 0.77 eV without it. The edges weren't searched for, so the gap with it may be narrower. With it the gap is direct, or nearly so. The gaps alone don't show whether the coupling has inverted the bands.", "In r²SCAN the coupling raises the formation energy by 0.085 eV per atom, to −0.302."], "on_the_method": {"caveats": ["The edges weren't searched for, so the gap with spin–orbit coupling may be narrower. With it the gap is direct, or nearly so."]}}, "run_times": {"this_calculation": ["The learned potential PET-MAD, first guess at the structure, which DFT may not use (80 atoms): 14 s on 4 vCPUs (AMD EPYC).", "r²SCAN single point, 3 runs (80 atoms): from 62 s (8 k-points, spin-polarised) to 89 s (48 k-points) on 16 vCPUs, summing to 3.7 min.", "r²SCAN relaxation, 2 runs (80 atoms): 2.3 min (24 k-points, 2 steps) and 3.7 min (12 k-points, 10 steps) on 16 vCPUs.", "r²SCAN single point with band energies, 2 runs (80 atoms, 14 k-points): 1.7 min (bands at 4 k-points) and 2.0 min (bands at 36 k-points) on 16 vCPUs.", "r²SCAN+SOC single point with band energies (80 atoms, 10 k-points, bands at 13 k-points): 4.1 min on 16 vCPUs (AMD EPYC).", "Together these used 4.7 vCPU-hours."]}}